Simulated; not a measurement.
{"formula": "CuCd(AsO4)(OH)", "space_group": "Pnma", "property": "band gap and magnetic moments under pressure", "method": {"name": "r²SCAN, from cells of slightly less and more volume with the shape and atoms relaxed, at 0 K", "program": "dft", "known_error": "In our tests of r²SCAN on nine mostly stiff crystals without moments, the gap's dE/d ln V was on average 1.0 eV from the measured one and its dE/dP 7 meV per GPa, though a soft crystal's error per GPa can be many times that, and those tests say nothing of a magnet's slopes."}, "notes": ["The remaining notes are on the crystal's structure and ground state.", "r²SCAN can choose the wrong magnetic order, or give one to a crystal that really has none."], "caution": "The crystal's structure or ground state is in some doubt; see the notes after the results.", "values": {"gap_slope_with_pressure_meV_per_GPa": -28.8, "gap_slope_with_log_volume_eV": 2.82, "least_direct_gap_slope_with_log_volume_eV": 2.82, "log_moment_slope_with_log_volume": 0.1, "hydrostatic_bulk_modulus_GPa": 98.1}, "structure": {"cell": {"a": 7.394, "b": 5.876, "c": 9.113}, "sites": [["Cu", "4a", 0, 0, 0], ["Cd", "4c", 0.1237, 0.25, 0.3162], ["H", "4c", 0.2608, 0.25, 0.0275], ["As", "4c", 0.1307, 0.25, 0.659], ["O", "4c", 0.1372, 0.25, 0.0695], ["O", "4c", 0.3193, 0.25, 0.5462], ["O", "4c", 0.4655, 0.25, 0.9681], ["O", "8d", 0.1247, 0.0105, 0.762]], "relaxed_in": "r²SCAN", "starting_structure": "a measured one from the Crystallography Open Database"}, "ground_state": {"method": "r²SCAN", "program": "dft", "energy_above_hull_meV_per_atom": 0, "band_gap_eV": 1.26, "magnetic_order": "antiferromagnetic"}, "notes_on_the_results": {"notes": ["With 2% less and more volume (steps of 0.02 in ln V), and the shape and atoms relaxed, in the same magnetic order, the pressure changes by +2.10 and −1.83 GPa, which is a bulk modulus of 98.1 GPa. Each 1% of volume changes a by 0.25%, b by 0.31% and c by 0.44%.", "The r²SCAN gap changes by −56 meV when squeezed and by +57 meV when stretched, so dE/d ln V is 2.82 eV and dE/dP is −28.8 meV per GPa.", "The gap stays direct, so the least direct gap has nearly the same slope.", "The integral of the spin density's size, which is 0.11 μB per atom, changes by −0.18% when squeezed and by +0.22% when stretched, so d ln m/d ln V is 0.10.", "The remaining notes are on the crystal's structure and ground state.", "Without a U, the gap in r²SCAN of a compound with moments on an open d shell can be several times too narrow."]}, "run_times": {"this_property": ["r²SCAN relaxation in a fixed cell, 6 runs (72 atoms, 48 k-points, spin-polarised): from 85 s (2 steps) to 3.6 min (6 steps) on 16 vCPUs (AMD EPYC), summing to 16 min.", "r²SCAN single point with band energies, 3 runs (72 atoms, 48 k-points, bands at 24 k-points, spin-polarised): 94 to 97 s each on 16 vCPUs (AMD EPYC), summing to 4.8 min.", "Together these used 5.7 vCPU-hours."]}}